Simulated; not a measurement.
{"formula": "C15H12N2O2", "space_group": "P2_1", "property": "spin–orbit splittings at the band edges", "method": {"name": "r²SCAN with spin–orbit coupling", "program": "dft", "known_error": "In our tests on 11 semiconductors with no atom heavier than tellurium, r²SCAN's split-off energies were typically 5% under the measured ones (in Carrier and Wei, arXiv:cond-mat/0403409), while its gaps are usually too narrow, and its spin splittings have had only one test against measurement (Sakano et al., arXiv:1205.3005)."}, "notes": ["The bands, and so the gap, were made self-consistent with spin–orbit coupling, with no atom moved.", "Coordinates of k are in the reciprocal axes of the conventional cell.", "The remaining notes are on the crystal's structure and ground state.", "In a crystal of molecules, the gap in r²SCAN+rVV10 was typically 35 to 45% narrower than by G₀W₀ in our tests."], "values": {"r²SCAN_gap_without_the_coupling_eV": 2.9, "r²SCAN_gap_with_the_coupling_eV": 2.9, "valence_top_at": "near k = (0.03, 0, −0.17)", "conduction_bottom_at": "near k = (0.5, 0.33, 0)", "valence_spin_splitting_meV": 0, "valence_spin_splitting_coefficient_α_eV_Å": "under 0.05", "conduction_spin_splitting_meV": 0}, "structure": {"cell": {"a": 3.726, "b": 14.109, "c": 10.9, "beta": 96.38}, "sites": [["C", "2a", 0.0249, 0, 0.0039], ["C", "2a", 0.0587, 0.1931, 0.6419], ["C", "2a", 0.0618, 0.2809, 0.585], ["C", "2a", 0.0682, 0.0877, 0.9467], ["C", "2a", 0.098, 0.9166, 0.9464], ["C", "2a", 0.18, 0.0931, 0.8307], ["C", "2a", 0.2043, 0.183, 0.765], ["C", "2a", 0.2117, 0.359, 0.6493], ["C", "2a", 0.2251, 0.9214, 0.8305], ["C", "2a", 0.3545, 0.2618, 0.8295], ["C", "2a", 0.3605, 0.3492, 0.7713], ["C", "2a", 0.3455, 0.8556, 0.7472], ["C", "2a", 0.3738, 0.7544, 0.7633], ["C", "2a", 0.4495, 0.1121, 0.3258], ["C", "2a", 0.4447, 0.9109, 0.6494], ["H", "2a", -0.0017, 0.6523, 0.0078], ["H", "2a", 0.055, 0.7876, 0.51], ["H", "2a", 0.0757, 0.4987, 0.9066], ["H", "2a", 0.0658, 0.6328, 0.4072], ["H", "2a", 0.0599, 0.8479, 0.987], ["H", "2a", 0.2122, 0.4276, 0.6041], ["H", "2a", 0.2547, 0.0938, 0.2471], ["H", "2a", 0.2931, 0.5783, 0.6854], ["H", "2a", 0.3552, 0.0904, 0.4126], ["H", "2a", 0.4699, 0.2534, 0.9248], ["H", "2a", 0.4858, 0.4092, 0.8213], ["H", "2a", 0.4457, 0.3861, 0.4323], ["O", "2a", 0.2889, 0.7096, 0.8515], ["O", "2a", 0.4915, 0.2128, 0.3338], ["N", "2a", 0.2599, 0.0094, 0.776], ["N", "2a", 0.3946, 0.0029, 0.6648]], "relaxed_in": "r²SCAN+rVV10", "starting_structure": "a measured one from the Crystallography Open Database"}, "ground_state": {"method": "r²SCAN+rVV10", "program": "dft", "energy_above_hull_meV_per_atom": 225, "magnetic_order": "none"}, "notes_on_the_results": {"notes": ["Without the coupling, neither edge is a threefold level that lies clear of the other bands, so no split-off energy is given.", "Spins at the valence edge: the band's two branches lie within 1 meV of each other. Near Γ they have no splitting that is linear in k, or one with a coefficient under 0.05 eV Å.", "Spins at the conduction edge: the band's two branches lie within 1 meV of each other. The edge lies 0.074 Å⁻¹ from the zone-boundary point k = (0.5, 0.5, 0), where time reversal makes them meet, and 3.8 meV lower than the band there. That is more than the splitting, so the edge has been moved by something else, and no linear coefficient describes it.", "The remaining notes are on the crystal's structure and ground state.", "Its volume ends 6% smaller than in the measured structure from which it began. The calculation leaves out thermal and zero-point expansion."]}, "run_times": {"this_property": ["r²SCAN single point, 2 runs (62 atoms): 10 s (20 k-points) and 25 s (80 k-points) on 16 vCPUs (AMD EPYC).", "r²SCAN single point with band energies, 2 runs (62 atoms, 20 k-points): 19 s (bands at 25 k-points) and 23 s (bands at 55 k-points) on 16 vCPUs (AMD EPYC).", "r²SCAN+SOC single point with band energies (62 atoms, 20 k-points, with a search for the band edges over many further k-points): 2.4 min on 16 vCPUs (AMD EPYC).", "Together these used 58 vCPU-minutes."]}}